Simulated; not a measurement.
{"series": "Crystals in P6_3/mcm with 4+6 Ti and 6 X in the primitive cell: Hall coefficients", "what_changes": "the element X, and at times its site or the structure's type", "about": "These values are gathered from the members' own records, and the series may have further members that aren't given here. A pair of members is compared in the methods that have both. The methods disagree on it if two put it in opposite orders, each by more than any stated margin, and it's otherwise too close to tell if one is within that margin. Signs are counted likewise. A percentage is null where the mean size is within the margin. Agreement between methods doesn't show that they're right.", "quantities": [{"quantity": "the mean weak-field Hall coefficient at 295 K, for equal mean free paths, in 1e-10 m³/C", "methods_and_checks": ["Plane-wave PAW DFT, on perfect crystals at zero pressure, some of which may really be disordered, or stable only at another pressure or temperature. The main method is r²SCAN. Every method takes the main one's 0 K lattice. The transport is semiclassical, and the scattering isn't calculated: all states are assumed to have equal paths. The mean is a third of the Hall tensor's trace, and is negative for electrons. Our Hall coefficients missed their lab check, which was fixed beforehand for equal paths. In 15 nonmagnetic compounds at room temperature, two of them silicides and none an aluminide, the main method's differed from the measured ones by a median 59%, with one sign wrong, and 5 of 14 elements' signs were wrong too. For equal times the compounds' differed by 57%, with no sign wrong. With the phonons' own scattering they differed by 39%, with no sign wrong, in the 14 that gave a value. Most of the measurements are of films or were read off figures, and three doubtful ones were left out. Other studies of three of our worst misses, which we looked for only afterwards, differ from those used by up to tenfold and lie nearer to ours, so these figures may overstate our errors up to twofold."], "members": [{"member": "Ti5Si3 (P6_3/mcm)", "note": "In HSE06 the program warned of a possible lower state, with a gap or unpaired spins, though true metals can get that warning too. None was searched for. In r²SCAN its bands' parts of the mean Hall coefficient for equal paths nearly cancel, so unequal scattering could change even its sign.", "r²SCAN": 0.603, "PBEsol": 0.515, "LAK": 0.588, "HSE06": 3.13}, {"member": "Ti5Ge3 (P6_3/mcm)", "note": "In HSE06 the program warned of a possible lower state, with a gap or unpaired spins, though true metals can get that warning too. None was searched for. For a field along at least one axis, the Hall coefficient's sign depends on the scattering. In r²SCAN its bands' parts of the mean Hall coefficient for equal paths nearly cancel, so unequal scattering could change even its sign. In PBEsol and LAK the Hall tensor's terms change sharply with energy, which our row of energies may not resolve, so at 295 K it may be 10% off or more.", "r²SCAN": 1.14, "PBEsol": 0.57, "LAK": 0.748, "HSE06": 5.37, "r²SCAN with spin–orbit coupling": 1.04}], "agreement": {"margin": 0.05, "all methods": {"on_each_member's_sign": {"agree": 2, "disagree": 0}, "on_each_pair's_order": {"agree": 1, "disagree": 0}}, "PBEsol against r²SCAN": {"on_each_member's_sign": {"agree": 2, "disagree": 0}, "on_each_pair's_order": {"agree": 1, "disagree": 0}, "mean_difference": -0.329, "mean_absolute_difference_as_percent_of_the_mean_size": 37.8, "mean_absolute_difference_in_changes_between_members_as_percent_of_their_mean_size": 89.8}, "LAK against r²SCAN": {"on_each_member's_sign": {"agree": 2, "disagree": 0}, "on_each_pair's_order": {"agree": 1, "disagree": 0}, "mean_difference": -0.203, "mean_absolute_difference_as_percent_of_the_mean_size": 23.4, "mean_absolute_difference_in_changes_between_members_as_percent_of_their_mean_size": 70.2}, "HSE06 against r²SCAN": {"on_each_member's_sign": {"agree": 2, "disagree": 0}, "on_each_pair's_order": {"agree": 1, "disagree": 0}, "mean_difference": 3.38, "mean_absolute_difference_as_percent_of_the_mean_size": 387.7, "mean_absolute_difference_in_changes_between_members_as_percent_of_their_mean_size": 317.1}}}, {"quantity": "the mean weak-field Hall coefficient at 295 K, for equal relaxation times, in 1e-10 m³/C", "methods_and_checks": ["Plane-wave PAW DFT, on perfect crystals at zero pressure, some of which may really be disordered, or stable only at another pressure or temperature. The main method is r²SCAN. Every method takes the main one's 0 K lattice. The transport is semiclassical, and the scattering isn't calculated: all states are assumed to have equal times. The mean is a third of the Hall tensor's trace, and is negative for electrons. Our Hall coefficients missed their lab check, which was fixed beforehand for equal paths. In 15 nonmagnetic compounds at room temperature, two of them silicides and none an aluminide, the main method's differed from the measured ones by a median 59%, with one sign wrong, and 5 of 14 elements' signs were wrong too. For equal times the compounds' differed by 57%, with no sign wrong. With the phonons' own scattering they differed by 39%, with no sign wrong, in the 14 that gave a value. Most of the measurements are of films or were read off figures, and three doubtful ones were left out. Other studies of three of our worst misses, which we looked for only afterwards, differ from those used by up to tenfold and lie nearer to ours, so these figures may overstate our errors up to twofold."], "members": [{"member": "Ti5Si3 (P6_3/mcm)", "note": "In HSE06 the program warned of a possible lower state, with a gap or unpaired spins, though true metals can get that warning too. None was searched for. In r²SCAN its bands' parts of the mean Hall coefficient for equal paths nearly cancel, so unequal scattering could change even its sign.", "r²SCAN": 2.24, "PBEsol": 2.24, "LAK": 2.34, "HSE06": 4.23}, {"member": "Ti5Ge3 (P6_3/mcm)", "note": "In HSE06 the program warned of a possible lower state, with a gap or unpaired spins, though true metals can get that warning too. None was searched for. For a field along at least one axis, the Hall coefficient's sign depends on the scattering. In r²SCAN its bands' parts of the mean Hall coefficient for equal paths nearly cancel, so unequal scattering could change even its sign. In PBEsol and LAK the Hall tensor's terms change sharply with energy, which our row of energies may not resolve, so at 295 K it may be 10% off or more.", "r²SCAN": 3.91, "PBEsol": 3.65, "LAK": 3.71, "HSE06": 6.35, "r²SCAN with spin–orbit coupling": 3.96}], "agreement": {"margin": 0.05, "all methods": {"on_each_member's_sign": {"agree": 2, "disagree": 0}, "on_each_pair's_order": {"agree": 1, "disagree": 0}}, "PBEsol against r²SCAN": {"on_each_member's_sign": {"agree": 2, "disagree": 0}, "on_each_pair's_order": {"agree": 1, "disagree": 0}, "mean_difference": -0.13, "mean_absolute_difference_as_percent_of_the_mean_size": 4.2, "mean_absolute_difference_in_changes_between_members_as_percent_of_their_mean_size": 15.6}, "LAK against r²SCAN": {"on_each_member's_sign": {"agree": 2, "disagree": 0}, "on_each_pair's_order": {"agree": 1, "disagree": 0}, "mean_difference": -0.05, "mean_absolute_difference_as_percent_of_the_mean_size": 4.9, "mean_absolute_difference_in_changes_between_members_as_percent_of_their_mean_size": 18.0}, "HSE06 against r²SCAN": {"on_each_member's_sign": {"agree": 2, "disagree": 0}, "on_each_pair's_order": {"agree": 1, "disagree": 0}, "mean_difference": 2.21, "mean_absolute_difference_as_percent_of_the_mean_size": 72.0, "mean_absolute_difference_in_changes_between_members_as_percent_of_their_mean_size": 26.9}}}, {"quantity": "the transverse magnetoresistance at 295 K, in 10 T and for a path of 10 nm, in %", "methods_and_checks": ["Plane-wave PAW DFT, on perfect crystals at zero pressure, some of which may really be disordered, or stable only at another pressure or temperature. The main method is r²SCAN. Every method takes the main one's 0 K lattice. The transport is semiclassical, and the scattering isn't calculated: all states are assumed to have equal paths. It's a mean over three axes at right angles, and has no lab check."], "members": [{"member": "Ti5Si3 (P6_3/mcm)", "note": "In HSE06 the program warned of a possible lower state, with a gap or unpaired spins, though true metals can get that warning too. None was searched for.", "r²SCAN": 1.0, "PBEsol": 0.99, "LAK": 1.1, "HSE06": 1.1}, {"member": "Ti5Ge3 (P6_3/mcm)", "note": "In HSE06 the program warned of a possible lower state, with a gap or unpaired spins, though true metals can get that warning too. None was searched for.", "r²SCAN": 1.3, "PBEsol": 1.3, "LAK": 1.2, "HSE06": 1.4, "r²SCAN with spin–orbit coupling": 1.4}], "agreement": {"margin": 0.01, "all methods": {"on_each_member's_sign": {"agree": 2, "disagree": 0}, "on_each_pair's_order": {"agree": 1, "disagree": 0}}, "PBEsol against r²SCAN": {"on_each_member's_sign": {"agree": 2, "disagree": 0}, "on_each_pair's_order": {"agree": 1, "disagree": 0}, "mean_difference": -0.005, "mean_absolute_difference_as_percent_of_the_mean_size": 0.4, "mean_absolute_difference_in_changes_between_members_as_percent_of_their_mean_size": 3.3}, "LAK against r²SCAN": {"on_each_member's_sign": {"agree": 2, "disagree": 0}, "on_each_pair's_order": {"agree": 1, "disagree": 0}, "mean_difference": 0.0, "mean_absolute_difference_as_percent_of_the_mean_size": 8.7, "mean_absolute_difference_in_changes_between_members_as_percent_of_their_mean_size": 66.7}, "HSE06 against r²SCAN": {"on_each_member's_sign": {"agree": 2, "disagree": 0}, "on_each_pair's_order": {"agree": 1, "disagree": 0}, "mean_difference": 0.1, "mean_absolute_difference_as_percent_of_the_mean_size": 8.7, "mean_absolute_difference_in_changes_between_members_as_percent_of_their_mean_size": 0.0}}}]}